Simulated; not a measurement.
{"defect": "a regular Hf atom, as a place where a carrier may trap itself", "place": "3.3 Å into the amorphous HfO₂ from interface 3, the second interface of SiO₂ with HfO₂", "stack": "HfO₂/nitrided SiO₂ on Si(001)", "series": ["regular sites of one stack as traps, in a stack of HfO₂/nitrided SiO₂ on Si(001)"], "model": "The clean cell has 291 atoms and is 10.9 × 10.9 Å in the plane. It repeats 16 Å of Si, 6 Å of amorphous SiO₂, 11 Å of amorphous HfO₂ and 6 Å of amorphous SiO₂, with no vacuum. The cell is a periodic stack of 16 Å of Si(001), at its own r²SCAN lattice in the plane, and 11 Å of amorphous HfO₂, of about 9.5 g/cm³, with 6 Å of amorphous SiO₂ between them on each side. Each SiO₂ layer was melted with four N atoms (3.4×10¹⁴ cm⁻²) among its 14 Si, and all ended within about 2 Å of the HfO₂, bonded to both Si and Hf. The band edges are taken as the pure oxides'. The channel's two faces have 24 Si–O and 4 Si–H bonds, and 2 Si–Si between their own atoms. The film has just enough oxygen to close every shell. The learned potentials NEP89 and PET-MAD melted the film and cooled it over about 160 ps, with restraints that kept the faces' chosen bonds, the layers and a small dipole, and kept it from crystallising. It was chosen from several such quenches for a clean gap and a weak field in the channel, in r²SCAN. r²SCAN made and undid 72 defects in it, to let it settle, and relaxed its atoms and its period. A real interface has many local structures, and this is only one model.", "method": "Plane-wave PAW DFT in our DFT code, with waves that fade out about a cutoff of 510 eV and end at 561, the one k-point (¼, ¼, ¼) and 0.01 eV of Gaussian smearing. The meta-GGA r²SCAN and the screened hybrid HSE06 each relaxed all the atoms, at a fixed lattice. The learned potential PET-MAD, which knows no charge, relaxed 32 starts near this site and proposed 3 forms. Rough neutral single points, and then the relaxed states' orbitals, suggested which charges could be stable with the Fermi level between about -1.6 and 2.5 eV on HSE06's scale below. No charge past ±4 was tried, nor past ±2 in a cell that differs from the clean one only by an O atom or an added H. r²SCAN relaxed the likeliest forms, and some that were built by rule, with the charge 0 or −1. In each charge that it held, it also relaxed any new form among the lowest two that another learned potential found from those forms and 32 or more distortions. That search had two rounds, whose starts and forms are counted together, repeats included. The second had more and other distortions, and handed up to twice as many forms to r²SCAN. HSE06 relaxed the lowest of them and further starts, with the charge 0 or −1. Each charge's lowest state was then solved again, in every functional, with a free spin and a search for lower electronic states. A charge counts only if it stays at the defect. Its periodic images are removed by this study's own solution of Komsa and Pasquarello's model, with a Gaussian charge and a fitted dipole between layers of calculated permittivity, lined up at the far atoms. As a check, HSE06 relaxed each state again in a cell of twice the area, without that search. A layer's band edges are calculated apart, in the same functional on a k-mesh, and lined up by the potential at its inner atoms. They are the bulk material's, and lack a thin layer's confinement, though a monolayer's are those of the lone sheet. A crystal's have r²SCAN's shift from spin–orbit coupling, which nothing else has, and a glass's lie in the tails of its bands. No energy has vibrations or temperature.", "known_errors": "Against 10 measured levels of dangling bonds at Si and SiC under SiO₂, HSE06 was 0.58 eV off on average (28% of the gap). That failed our check, as it did no better between like cases than predicting no change. On Si its +1/0 levels were on average 0.31 eV too low (28%), and its 0/−1 levels 0.13 eV too high (12%). On SiC those of a C adatom over a second-layer C, which may not be the measured centre, were 2.01 eV too high (62%). Against 46 measured levels of main-group defects in bulk crystals, placed in the middle of such stacks' channels, HSE06 gave a value for 43, and was 0.13 eV off on average (7% of the gap). That missed our marks, but beat predicting no change between like cases. Against 24 measured levels of transition metals placed likewise, HSE06 was 0.18 eV off on average (13% of the gap). That passed our check. Against 9 measured levels in insulators, which are less surely assigned, HSE06 gave a value for 7, and was 0.54 eV off on average (8% of the insulator's calculated gap), mostly too low. That missed our marks, but beat predicting no change between like cases. Against 36 measured valence offsets at insulators, HSE06 was 0.73 eV off on average (36% of their size), mostly too low. That missed our marks, but beat predicting no change between like cases. HSE06's isotropic hyperfine couplings were a median of 22% from 9 measured ones. That missed our marks, but beat predicting no change between like cases. A 4×4 k-mesh moved r²SCAN's formation energies of seven defects by up to 0.03 eV (about 1%) in a stack on Si that is 12 Å wide, and a Si vacancy's by 0.18 eV (about 5%) in one of 11 Å. The search for forms had one round unless the method says two, and it can miss a lower one, above all in a glass. After one round, a harder search put some charge over 0.1 eV lower in r²SCAN in 18 of 70 random defects, by 0.55 eV on average (19% of those formation energies) and up to 1.3. After two, a third round did so in 8 of 50 others, by 0.47 eV on average (23% of those formation energies) and up to 1.0. A state with fewer than two unpaired electrons had our DFT code's light search for lower electronic states, and its standard one lowered none of 180 such states. In 139 defects, VASP's r²SCAN levels on the same structures differed by 0.02 eV on average (0.8% of the first layer's HSE06 gap).", "notes": ["The clean stack has this site as it stands, so the formation energies are only those of charging or reshaping it.", "None of the other charges that were tried gave HSE06 a deep level in that range. This cell can't show a shallow level.", "The defect may have further levels in its own layer's wider gap, since a charge whose orbital lies in the bands of Si can't be kept on it here."], "conventions": "Edges, levels and orbitals count from each functional's own valence edge of Si, where that layer comes nearest to the defect. A formation energy has the Fermi level there. Atoms keep their numbers in the clean stack. The near atoms' places count from the defect's centre, with z across the layers. Each is at its periodic image nearest that, so a bond may cross the cell's edge. An IAO charge is an atom's charge in our DFT code's intrinsic atomic orbitals.", "the_site_in_the_clean_stack_in_HSE06": {"atoms": [{"atom": "Hf188", "bonds_angstrom": ["O 1.893", "O 2.027", "O 2.087", "O 2.125", "O 2.251"], "iao_charge": 1.58}]}, "band_edges_eV": {"HSE06": {"Si": {"valence": 0.0, "conduction": 1.13}, "amorphous HfO₂": {"valence": -3.08, "conduction": 2.48}, "amorphous SiO₂": {"valence": -3.71, "conduction": 3.76}}, "HISS": {"Si": {"valence": 0.0, "conduction": 1.41}, "amorphous HfO₂": {"valence": -3.48, "conduction": 2.88}, "amorphous SiO₂": {"valence": -4.24, "conduction": 4.3}}, "TASK": {"Si": {"valence": 0.0, "conduction": 1.0}, "amorphous HfO₂": {"valence": -2.83, "conduction": 2.49}, "amorphous SiO₂": {"valence": -3.48, "conduction": 5.02}}, "r²SCAN": {"Si": {"valence": 0.0, "conduction": 0.76}, "amorphous HfO₂": {"valence": -2.55, "conduction": 1.9}, "amorphous SiO₂": {"valence": -3.09, "conduction": 3.27}}, "G₀W₀ from HSE06, in the bulk crystal, on HSE06's scale, with no like correction to the defect's levels": {"known_error": "G₀W₀'s edges aren't shown to be better than the hybrids'. It has no vertex terms or vibrations, its gap of Si is 1.41 eV, or 26% over the 1.12 measured at room temperature, and a start from r²SCAN made seven crystals' gaps 6 to 15% narrower.", "Si": {"valence": -0.55, "conduction": 0.86}}}, "lowest held charges as the Fermi level rises through the gap of Si": {"HSE06": ["0"], "HISS": ["0"], "TASK": ["0"], "r²SCAN": ["0"]}, "charge_states": [{"charge": "0", "formation_energy_eV": {"HSE06": 0.0, "HISS": 0.0, "r²SCAN": 0.0}, "in_HSE06": {"net_spin_moment_mu_B": 0, "atoms": [{"atom": "Hf188", "bonds_angstrom": {"O278": 1.893, "O150": 2.027, "O204": 2.087, "O245": 2.125, "O288": 2.251}, "iao_charge": 1.58, "iao_charge_in_the_clean_stack": 1.58}], "largest_move_of_a_host_atom_angstrom": {"within 5 Å": 0.0, "beyond": 0.0}, "included_correction_for_periodic_images_eV": 0.0, "near_atoms_angstrom": {"Hf188": [0.0, 0.0, 0.0], "O278": [1.17, -0.06, 1.49], "O150": [-0.34, 1.94, 0.49], "O204": [-1.08, -1.65, 0.68], "O245": [1.72, 0.21, -1.23], "O288": [-0.91, 0.96, -1.82], "O167": [0.5, -2.48, -1.27], "Hf221": [-1.7, 2.76, -0.87], "Hf166": [1.05, 1.51, -2.86], "Hf126": [2.52, -1.35, 1.94], "O131": [1.09, -2.86, 1.75], "O265": [2.99, -1.9, -0.02], "Hf155": [2.32, -1.94, -2.02], "O273": [-2.96, -0.15, 2.3], "Hf274": [-0.17, -3.75, 0.34], "O247": [2.19, 3.06, -0.22], "Hf133": [3.5, 1.45, -0.22]}}, "change of HSE06's formation energy in a cell of twice the area, eV": 0.0}], "charges_tried_and_not_held": {"HSE06": {"−1": "an electron lay in the stack's own empty states, wholly or in part"}, "r²SCAN": {"−1": "an electron lay in the stack's own empty states, wholly or in part"}}, "run_times": ["r²SCAN relaxation in our DFT code (291 atoms): 240 s on 16 vCPUs (AMD EPYC).", "search of the defect's forms with the learned potential PET-MAD, 2 runs (291 atoms): 159 to 232 s each on 16 vCPUs (AMD EPYC).", "r²SCAN single point with a search for lower states in our DFT code (291 atoms): 420 s on 32 vCPUs (AMD EPYC).", "r²SCAN rough single points on the proposed forms in our DFT code, 2 runs (291 atoms): 79 to 146 s each on 16 vCPUs (Intel Xeon, Intel Xeon 6975P-C).", "r²SCAN relaxation in our DFT code, 3 runs (291 atoms): 18 to 42 s each on one H100.", "relaxations with a learned potential, and not DFT, 2 runs (291 atoms): 8 to 16 s each on one shared H100.", "r²SCAN single point with a search for lower states in our DFT code (291 atoms): 31 s on one H100.", "HSE06 relaxation in our DFT code (291 atoms): 523 s on 32 vCPUs (AMD EPYC).", "HSE06 single point with a search for lower states in our DFT code (291 atoms): 76 s on one H200.", "HSE06 relaxation in our DFT code, 3 runs (291 to 582 atoms): 24 to 118 s each on one H100.", "HSE06 single point with a search for lower states in our DFT code (291 atoms): 74 s on one H100.", "HISS single point with a search for lower states in our DFT code (291 atoms): 105 s on one H100.", "HISS single point with a search for lower states in our DFT code (291 atoms): 112 s on one H200.", "TASK single point with a search for lower states in our DFT code (291 atoms): 35 s on one H100.", "TASK single point with a search for lower states in our DFT code (291 atoms): 622 s on 32 vCPUs (AMD EPYC).", "HSE06 relaxation in our DFT code (582 atoms): 94 s on one H200."]}